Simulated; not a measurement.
{"formula": "ZnGeAs2", "space_group": "I-42d", "property": "core-level shift in X-ray photoemission", "of": {"line": "As 3d", "reference": "arsenic, in space group 166"}, "method": {"name": "r²SCAN without spin–orbit coupling, with a core electron taken out of one atom in a supercell of 64 atoms, and the valence electrons relaxed (ΔSCF). Our own script subtracts the reference crystal's result", "program": "VASP 6.6.1, with our DFT code and pydefect 0.10.1 for a charged supercell's images", "known_error": "In our tests on 31 lines of mostly covalent crystals with a gap and no oxygen or halogen, it missed the measured shifts by 0.3 eV on average, usually too high, and by about 0.9 in diamond, AlN and ZnS, while in ionic oxides most shifts were about 1 eV too high."}, "notes": ["The hole leaves the supercell charged. The screening part includes a correction of +0.14 eV for its periodic images, with the electrons' permittivity of 13.3 to 13.9 that our DFT code gives in r²SCAN.", "Counted from the valence band's top, as the known error's measurements of such crystals are too, a shift tells as much of that top as of the atom's charge. Counted from the Fermi level, as most spectra are, the line would lie higher by up to that top's real distance from the conduction band. The top is r²SCAN's, whose error differs between kinds of state, so a small shift between two crystals with unlike tops may be the functional's.", "A positive shift is a higher binding energy than the reference's. The initial-state part is from the level's depth in the ground state, and the screening part is positive where the hole is screened less well than in the reference. Satellites, vibrations and surfaces are left out.", "The level's depth is from the crystal's own cell, and the screening part from two runs of the supercell with the same settings, with the hole and without. There the hole's atom is a species of its own, and the others may have softer PAW files.", "The reference was calculated at its measured structure."], "caution": "Some of these results are doubtful; see the notes after them.", "structure": {"cell": {"a": 5.673, "c": 11.199}, "sites": [["Zn", "4a", 0, 0, 0], ["Ge", "4b", 0, 0, 0.5], ["As", "8d", 0.2511, 0.25, 0.125]], "relaxed_in": "r²SCAN", "starting_structure": "a measured one from the Crystallography Open Database"}, "values": {"binding_energy_from_the_valence_band_top_eV": 40.73, "binding_energy_shift_eV": -0.97, "initial_state_part_eV": -1.2, "screening_part_eV": 0.23, "counted_from": "the valence band's top", "reference_counted_from": "the Fermi level"}, "ground_state": {"method": "r²SCAN", "program": "our DFT code", "energy_above_hull_meV_per_atom": 0, "magnetic_order": "none"}, "notes_on_the_results": {"notes": ["In the supercell of the reference, arsenic, the hole raises the Fermi level by 0.2 eV, so these energies may all be too low by up to that much.", "The remaining notes are on the crystal's structure and ground state.", "Only estimates put some other structures of this formula higher, so one may still be lower. They rest partly on a stored DFT result in our DFT code's r²SCAN+rVV10, shifted by a fit to the scale of our DFT code's r²SCAN, and partly on a structure that a learned potential relaxed, and DFT didn't.", "At its size, the gap in r²SCAN is typically 20 to 40% too narrow, by our tests, and can be under half the real one."]}, "run_times": {"this_property": ["Our DFT code, r²SCAN DFPT permittivity and Born charges with their ground state (8 atoms, 200 k-points, further k-points of its own for the field's response): 65 s on 16 vCPUs (AMD EPYC).", "pydefect, image-charge correction: 2 s on 4 vCPUs (AMD EPYC).", "Its runs, timed or not, include those on its reference."]}}